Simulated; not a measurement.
{"material": "amorphous Ge₄₃Te₅₇", "family": "infrared chalcogenide glasses", "design": {"base": "Te", "second": "Ge", "second_percent": 43, "third": null, "third_percent": 0, "fourth": null, "fourth_percent": 0}, "nominal_atomic_percent": {"Ge": 43.0, "Te": 57.0}, "method": "One cell of this glass, which learned potentials quenched from the melt and DFT then relaxed. One cell's values scatter about the glass's. The melts were cooled under a load, which was chosen to bring six trial glasses near their measured densities. So fast a quench leaves more disorder than a real glass has, and the composition may really crystallise or unmix. VASP then calculated the cells in r²SCAN+rVV10 at one k-point, without spin. A cell counts as relaxed if no force is over 0.15 eV/Å. A learned potential proposes how the ions follow a strain or a field, and directions in which it slides are pinned. That can leave one cell's modulus a fifth too high. The moduli are Voigt's averages, an upper bound. Neighbours are counted within 0.4 Å of the sum of their covalent radii but not across four-membered rings, and their means are over the atoms. The mean bond length averages each kind of bond's median. The formation energy is from the elements' crystals and molecules, whose runs had their own cutoff and k-meshes, with no correction. The electrons' responses are plain r²SCAN's. The spectrum is of independent electrons on a finer mesh, with the empty bands raised by HSE06's shift. Tauc's line is fitted where α is 100,000 to 400,000 per cm. The index is at 1550 nm, from that spectrum alone. The index leaves out the defects' absorption, below the Tauc gap or under 0.25 eV in r²SCAN. A nearly gapless cell's index can be a fifth from the others'.", "check_against_measurements": {"summary": "Against measurements on chalcogenide films and glasses, this method's mean error, and its root-mean-square error in a change, were: density 3% low and 4% (32 cases, and 1 with no value); Young's modulus 14% low and 20% (32 cases); index 7% high and 11% (18 cases); dielectric constant κ 4% high and 24% (8 cases, and 2 with no value); Tauc gap 22% low and 29% (27 cases). Over amorphous materials of all sorts, they were 1% high and 2% for 50 bond lengths, and 1% high and 13% for 53 coordination numbers. Between like materials the Tauc gap did no better than predicting no change. There were too few cases to judge dielectric constant κ. No formation energy or thermal conductivity was compared.", "properties": {"density": {"bar": "met", "least_change_taken_as_resolved": "10%"}, "Young's modulus": {"bar": "missed, with an error in a change of 20%, against a bar of 13% and 44% for predicting no change", "least_change_taken_as_resolved": "22%"}, "refractive index": {"bar": "missed, with an error in a change of 11%, against a bar of 3.5% and 22% for predicting no change", "least_change_taken_as_resolved": "13%"}, "mean bond length": {"bar": "missed, with an error in a change of 2.7% among films, against a bar of 2% and 22% for predicting no change", "least_change_taken_as_resolved": "4%"}, "mean coordination number": {"bar": "missed, with an error in a change of 13% (15% among films), against a bar of 10% and 69% for predicting no change", "least_change_taken_as_resolved": "17%"}}, "failed": {"Tauc gap, between like materials": "an error in a change of 29%, against a bar of 9% and 24% for predicting no change"}}, "atoms_in_the_cell": {"Ge": 43, "Te": 57}, "density_g_per_cm3": 5.51, "youngs_modulus_gpa": 25.436, "mean_coordination": 2.9, "mean_bond_length_angstrom": 2.704, "formation_energy_ev_per_atom": 0.064, "refractive_index": 4.695, "bulk_modulus_gpa": 20.296, "shear_modulus_gpa": 9.851, "hse06_gap_between_levels_at_gamma_ev": 0.496, "failures": ["It gave no response to a field. Its gap in r²SCAN is under 0.25 eV, which is too narrow for a finite field."], "structure_from_the_learned_potential": {"cubic_cell_side_angstrom": 14.536, "positions_angstrom": {"Ge": [[4.332, 6.397, 9.064], [9.502, 13.887, 7.273], [10.704, 7.498, 0.149], [6.527, 9.505, 8.013], [11.349, 0.853, 3.806], [1.074, 9.121, 6.69], [6.498, 7.955, 2.462], [1.082, 7.891, 12.148], [11.13, 6.522, 7.139], [0.439, 0.176, 4.928], [11.796, 2.538, 9.498], [13.585, 7.901, 3.841], [11.763, 12.466, 12.591], [5.869, 11.39, 1.819], [13.615, 12.558, 1.855], [12.493, 9.322, 14.272], [10.388, 3.94, 12.78], [9.853, 12.031, 1.668], [8.942, 3.087, 6.26], [8.196, 1.526, 10.008], [7.466, 14.301, 3.77], [13.715, 4.577, 6.2], [3.32, 10.38, 7.1], [14.278, 1.63, 1.097], [14.002, 5.515, 0.006], [13.459, 9.899, 7.749], [11.002, 0.341, 12.704], [7.953, 4.927, 13.348], [8.77, 5.427, 2.483], [3.559, 9.937, 4.09], [6.663, 1.286, 12.07], [3.395, 9.75, 9.598], [4.04, 2.437, 8.148], [2.081, 14.182, 8.826], [3.481, 9.153, 0.491], [8.968, 9.486, 7.45], [3.545, 13.87, 13.156], [3.609, 4.486, 11.993], [0.267, 2.255, 6.308], [11.651, 11.39, 10.262], [2.727, 2.734, 13.522], [5.131, 5.041, 5.045], [7.883, 12.717, 9.369]], "Te": [[12.412, 12.36, 7.916], [5.71, 8.759, 10.445], [3.44, 6.882, 13.012], [0.535, 10.157, 4.28], [0.115, 7.904, 0.78], [5.898, 4.355, 7.549], [1.377, 3.927, 1.027], [3.62, 7.585, 2.707], [13.065, 2.779, 3.239], [5.781, 11.992, 7.675], [11.132, 1.549, 6.718], [11.479, 14.212, 1.252], [12.895, 9.065, 10.169], [0.89, 6.553, 5.504], [3.288, 11.669, 1.909], [2.192, 13.279, 6.278], [1.766, 7.687, 9.437], [8.911, 1.528, 13.794], [11.827, 8.783, 5.976], [8.758, 2.113, 3.559], [8.961, 6.992, 8.399], [8.846, 7.394, 12.724], [6.192, 9.595, 14.526], [12.952, 5.32, 8.626], [14.075, 12.073, 13.651], [14.339, 5.376, 11.964], [2.708, 3.01, 5.867], [0.663, 12.111, 9.897], [12.804, 13.271, 4.724], [9.146, 10.442, 10.027], [12.665, 2.355, 12.408], [5.755, 2.847, 3.405], [9.14, 12.684, 4.873], [7.358, 1.056, 7.507], [12.053, 10.311, 2.215], [11.501, 5.0, 0.881], [1.609, 0.37, 2.617], [6.442, 10.29, 4.081], [7.511, 6.288, 4.716], [6.167, 4.254, 11.418], [9.392, 3.84, 9.983], [6.485, 5.326, 0.978], [4.714, 1.475, 0.035], [6.75, 12.911, 11.889], [9.414, 8.05, 2.405], [1.335, 0.814, 12.524], [2.476, 4.124, 9.672], [4.723, 8.036, 6.692], [11.495, 6.382, 11.792], [11.346, 5.017, 5.006], [4.59, 14.266, 10.649], [9.727, 11.202, 13.598], [2.525, 11.058, 11.672], [7.182, 13.589, 1.232], [10.389, 0.036, 10.129], [5.098, 0.441, 4.686], [0.03, 1.377, 8.74]]}}, "structure_relaxed_by_dft": {"cubic_cell_side_angstrom": 14.633, "positions_angstrom": {"Ge": [[4.328, 6.448, 9.173], [9.612, 13.986, 7.29], [10.857, 7.634, 0.313], [6.514, 9.524, 8.029], [11.466, 0.726, 3.645], [1.044, 9.104, 6.683], [6.494, 7.949, 2.517], [1.12, 7.795, 12.229], [11.15, 6.594, 7.095], [0.519, 0.341, 4.987], [11.932, 2.503, 9.32], [13.54, 8.03, 3.759], [11.679, 12.564, 12.639], [5.802, 11.426, 1.828], [13.649, 12.872, 1.654], [12.701, 9.376, 14.316], [10.583, 4.111, 12.777], [9.78, 11.906, 1.752], [9.089, 3.145, 6.289], [8.36, 1.603, 9.978], [7.623, 14.377, 3.834], [13.75, 4.622, 6.115], [3.292, 10.377, 7.097], [14.587, 1.438, 1.188], [14.132, 5.506, 0.049], [13.487, 9.902, 7.774], [10.958, 0.356, 12.682], [8.175, 5.067, 13.435], [8.905, 5.472, 2.647], [3.514, 9.915, 4.071], [6.777, 1.285, 11.943], [3.273, 9.763, 9.619], [4.155, 2.485, 8.31], [1.992, 14.232, 8.951], [3.429, 9.068, 0.509], [8.993, 9.55, 7.483], [3.612, 13.992, 13.218], [3.831, 4.45, 12.239], [0.295, 2.358, 6.471], [11.553, 11.382, 10.364], [2.846, 2.724, 13.769], [5.153, 5.025, 5.164], [7.842, 12.748, 9.189]], "Te": [[12.357, 12.34, 8.054], [5.636, 8.808, 10.455], [3.562, 6.938, 13.071], [0.457, 10.201, 4.33], [0.15, 7.913, 0.829], [5.982, 4.419, 7.702], [1.348, 3.866, 1.132], [3.648, 7.5, 2.725], [13.102, 2.703, 3.179], [5.684, 12.024, 7.607], [11.299, 1.662, 6.772], [11.246, 14.194, 1.254], [13.048, 9.209, 10.281], [0.81, 6.552, 5.287], [3.18, 11.65, 1.894], [2.229, 13.529, 6.406], [1.666, 7.636, 9.505], [8.791, 1.367, 13.766], [11.802, 8.887, 5.948], [8.998, 2.053, 3.631], [8.954, 7.049, 8.372], [9.07, 7.525, 12.851], [6.14, 9.672, 14.589], [13.047, 5.447, 8.539], [14.067, 12.361, 13.593], [14.483, 5.308, 12.074], [2.71, 3.238, 6.149], [0.639, 12.155, 9.952], [13.004, 13.481, 4.776], [9.033, 10.465, 10.085], [12.667, 2.345, 12.754], [5.882, 2.876, 3.543], [9.13, 12.626, 4.993], [7.444, 1.089, 7.546], [12.278, 10.528, 2.136], [11.567, 5.093, 0.861], [1.965, 0.582, 2.83], [6.384, 10.303, 4.094], [7.475, 6.389, 4.747], [6.421, 4.365, 11.528], [9.602, 3.891, 10.018], [6.723, 5.297, 0.939], [4.744, 1.333, 0.215], [6.63, 13.046, 11.637], [9.528, 8.118, 2.521], [1.321, 0.83, 12.833], [2.604, 4.007, 9.987], [4.678, 8.035, 6.734], [11.664, 6.466, 11.86], [11.336, 5.057, 4.972], [4.477, 14.597, 10.526], [9.627, 11.341, 13.69], [2.578, 11.215, 11.695], [7.215, 13.584, 1.309], [10.496, 0.076, 10.129], [5.291, 0.478, 4.819], [0.135, 1.564, 8.993]]}}, "run_times": ["melt and quench on a learned NEP in LAMMPS, and an anneal on PET-MAD-S 1.6, 6 runs (100 atoms): 816 to 1,167 s each on 4 vCPUs (Intel Xeon).", "r²SCAN+rVV10 relaxation in VASP, 4 runs (100 atoms): 527 to 2,730 s each on 16 vCPUs (AMD EPYC, Intel Xeon).", "r²SCAN response to a field in VASP, with no result: 60 s on 16 vCPUs (Intel Xeon).", "r²SCAN+rVV10 elastic constants in VASP, 4 runs (100 atoms): 691 to 1,778 s each on 16 vCPUs (AMD EPYC, Intel Xeon).", "HSE06 levels in VASP, 3 runs (100 atoms): 201 to 229 s each on 16 vCPUs (AMD EPYC, Intel Xeon).", "r²SCAN optical spectrum in VASP, 3 runs (100 atoms): 415 to 904 s each on 16 vCPUs (AMD EPYC).", "r²SCAN response to a field in VASP, 2 runs (100 atoms): 3,128 to 3,292 s each on 16 vCPUs (AMD EPYC).", "r²SCAN+rVV10 force constants in VASP, 2 runs (100 atoms): 483 to 620 s each on 16 vCPUs (AMD EPYC)."]}